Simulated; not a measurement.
{"formula": "K3SbO4", "space_group": "P2/c", "property": "phonon spectrum", "method": {"name": "harmonic phonons by finite displacements in r²SCAN", "program": "Our DFT code for the forces and phonopy 4.13 for the interpolation, with our own scripts for the force constants and sums", "known_error": "In our tests of r²SCAN, 11 of 136 crystals with a measured structure had an imaginary mode, and in 7 crystals whose lowest mode was at 20i to 73i cm⁻¹, VASP's lay within 9 cm⁻¹ of it."}, "notes": ["The force constants are from frozen waves at 8 distinct wavevectors, on a superlattice that is at least 11 Å across.", "The LO–TO splitting is from Born charges and ε∞ found by perturbation theory in our DFT code with r²SCAN.", "The optical frequencies at Γ are without the shift of the longitudinal modes.", "The zone's boundary is listed only where a wave doubles the cell.", "The dispersion's lines are in the reciprocal axes of the conventional cell, and run from Γ up to the wave that doubles the primitive cell. A point with * is interpolated, which is least sure for the lowest branches, and can make a real mode imaginary. At ζ = 0 the longitudinal modes have their shift for that direction.", "A negative frequency is an imaginary one.", "Wavevectors q are in the reciprocal axes of the conventional cell.", "The values leave out spin–orbit coupling.", "The remaining notes are on the crystal's structure and ground state.", "A real form can lie above another if it is made at high pressure or temperature. DFT can also misrank two forms, as r²SCAN puts rutile above anatase, and hcp Co above bcc.", "The gap in r²SCAN is typically 20 to 30% too narrow, by our tests."], "caution": "Some of these results are doubtful; see the notes after them.", "structure": {"cell": {"a": 6.543, "b": 7.357, "c": 5.671, "beta": 108.36}, "sites": [["K", "2e", 0, 0.1058, 0.25], ["K", "2e", 0, 0.6173, 0.25], ["K", "2f", 0.5, 0.3904, 0.25], ["Sb", "2f", 0.5, 0.8863, 0.25], ["O", "4g", 0.2914, 0.2958, 0.5705], ["O", "4g", 0.3322, 0.0877, 0.0071]], "relaxed_in": "r²SCAN", "starting_structure": "a calculated one from the Materials Project"}, "values": {"has_imaginary_modes": true, "most_imaginary_frequency_cm-1": -44, "most_imaginary_at": "Γ", "highest_frequency_cm-1": 639, "optical_frequencies_at_gamma_cm-1": [-44, 46, 48, 77, 82, 105, 122, 130, 138, 138, 152, 156, 165, 176, 177, 179, 206, 207, 212, 229, 257, 261, 264, 290, 299, 306, 316, 330, 333, 348, 357, 390, 394, 441, 444, 444, 445, 449, 506, 540, 547, 558, 564, 609, 634], "highest_longitudinal_frequency_at_gamma_cm-1": 639, "frequencies_at_zone_boundary_cm-1": {"q = (0, 1/2, 0)": [-41, 23, 39, 52, 72, 73, 88, 93, 108, 115, 126, 127, 139, 145, 149, 170, 176, 178, 192, 196, 206, 217, 228, 258, 264, 264, 295, 296, 306, 317, 331, 342, 345, 375, 385, 400, 444, 445, 446, 451, 452, 542, 548, 553, 565, 566, 636, 637], "q = (1/2, 1/2, 1/2)": [-5, -5, 63, 63, 92, 92, 101, 101, 116, 116, 129, 129, 134, 134, 152, 152, 168, 168, 196, 196, 207, 207, 235, 235, 266, 266, 285, 285, 315, 315, 335, 335, 366, 366, 403, 403, 442, 442, 472, 472, 488, 488, 551, 551, 571, 571, 622, 622], "q = (1/2, 0, 1/2)": [13, 13, 63, 63, 87, 87, 92, 92, 113, 113, 124, 124, 135, 135, 158, 158, 171, 171, 177, 177, 218, 218, 241, 241, 263, 263, 284, 284, 325, 325, 331, 331, 362, 362, 417, 417, 434, 434, 475, 475, 490, 490, 545, 545, 572, 572, 620, 620], "q = (0, 1/2, 1/2)": [17, 17, 61, 61, 85, 85, 104, 104, 115, 115, 124, 124, 152, 152, 152, 152, 188, 188, 194, 194, 204, 204, 220, 220, 271, 271, 279, 279, 316, 316, 343, 343, 370, 370, 405, 405, 440, 440, 459, 459, 497, 497, 542, 542, 577, 577, 624, 624], "q = (1/2, 0, 0)": [21, 35, 39, 51, 61, 82, 97, 107, 112, 118, 125, 128, 142, 145, 162, 170, 171, 179, 180, 201, 208, 212, 222, 244, 259, 272, 300, 304, 306, 311, 328, 330, 355, 358, 389, 398, 432, 440, 447, 453, 494, 497, 546, 547, 569, 607, 630, 630], "q = (1/2, 1/2, 0)": [22, 47, 48, 77, 83, 87, 92, 103, 107, 122, 123, 129, 136, 151, 154, 160, 171, 174, 192, 194, 203, 205, 229, 240, 261, 274, 299, 301, 304, 311, 328, 339, 355, 373, 376, 396, 425, 450, 450, 462, 495, 518, 545, 552, 574, 607, 607, 633], "q = (0, 0, 1/2)": [27, 27, 64, 64, 92, 92, 102, 102, 107, 107, 133, 133, 144, 144, 153, 153, 165, 165, 196, 196, 211, 211, 232, 232, 271, 271, 284, 284, 316, 316, 336, 336, 368, 368, 413, 413, 444, 444, 450, 450, 493, 493, 543, 543, 584, 584, 621, 621]}, "dispersion_cm-1": {"(ζ, 0, 0)": {"ζ = 0": [-25, 0, 0, 0, 46, 48, 83, 96, 105, 122, 130, 138, 138, 152, 156, 165, 176, 177, 179, 206, 207, 212, 241, 257, 263, 264, 290, 299, 313, 316, 333, 341, 348, 357, 390, 394, 441, 444, 445, 449, 479, 506, 540, 547, 564, 609, 631, 634], "ζ = 1/4*": [-7, 21, 38, 43, 54, 71, 84, 100, 113, 120, 124, 125, 137, 157, 163, 164, 172, 176, 179, 201, 210, 212, 233, 252, 260, 267, 295, 302, 310, 313, 331, 333, 352, 356, 392, 395, 436, 442, 447, 449, 487, 501, 544, 546, 566, 608, 631, 633], "ζ = 1/2": [21, 35, 39, 51, 61, 82, 97, 107, 112, 118, 125, 128, 142, 145, 162, 170, 171, 179, 180, 201, 208, 212, 222, 244, 259, 272, 300, 304, 306, 311, 328, 330, 355, 358, 389, 398, 432, 440, 447, 453, 494, 497, 546, 547, 569, 607, 630, 630]}, "(0, ζ, 0)": {"ζ = 0": [-44, 0, 0, 0, 46, 77, 79, 83, 105, 122, 129, 138, 138, 152, 156, 165, 176, 177, 179, 207, 212, 222, 229, 257, 261, 264, 290, 300, 306, 316, 330, 333, 348, 379, 390, 406, 444, 444, 445, 449, 449, 540, 547, 558, 564, 565, 634, 639], "ζ = 1/4*": [-42, 13, 32, 44, 52, 73, 87, 91, 104, 110, 132, 135, 140, 144, 153, 168, 177, 183, 187, 197, 206, 222, 229, 257, 262, 264, 292, 299, 306, 316, 330, 337, 346, 377, 387, 403, 444, 445, 445, 447, 453, 541, 548, 555, 565, 565, 635, 639], "ζ = 1/2": [-41, 23, 39, 52, 72, 73, 88, 93, 108, 115, 126, 127, 139, 145, 149, 170, 176, 178, 192, 196, 206, 217, 228, 258, 264, 264, 295, 296, 306, 317, 331, 342, 345, 375, 385, 400, 444, 445, 446, 451, 452, 542, 548, 553, 565, 566, 636, 637]}, "(0, 0, ζ)": {"ζ = 0": [0, 0, 0, 20, 46, 48, 77, 83, 105, 122, 132, 138, 138, 153, 156, 165, 176, 177, 182, 206, 207, 212, 231, 257, 263, 264, 290, 299, 316, 318, 333, 348, 357, 390, 394, 430, 441, 444, 445, 449, 477, 506, 540, 547, 564, 604, 609, 634], "ζ = 1/4*": [27, 30, 49, 56, 64, 68, 86, 90, 103, 123, 129, 139, 142, 143, 146, 162, 163, 178, 185, 203, 214, 219, 228, 247, 267, 267, 287, 289, 317, 319, 334, 339, 360, 381, 399, 430, 435, 445, 448, 451, 485, 500, 541, 546, 571, 596, 611, 632], "ζ = 1/2": [27, 27, 64, 64, 92, 92, 102, 102, 107, 107, 133, 133, 144, 144, 153, 153, 165, 165, 196, 196, 211, 211, 232, 232, 271, 271, 284, 284, 316, 316, 336, 336, 368, 368, 413, 413, 444, 444, 450, 450, 493, 493, 543, 543, 584, 584, 621, 621]}}, "density_of_states": {"bin_width_cm-1": 40, "percent_of_modes": [3, 6, 10, 11, 9, 7, 6, 7, 6, 5, 5, 7, 3, 5, 4, 5], "percent_imaginary": 1.1}, "mean_frequency_cm-1": null, "zero_point_energy_meV_per_atom": null, "vibrational_entropy_J_per_K_mol_atoms": null, "isochoric_heat_capacity_J_per_K_mol_atoms": null}, "ground_state": {"method": "r²SCAN", "program": "our DFT code", "energy_above_hull_meV_per_atom": 37, "magnetic_order": "none"}, "notes_on_the_results": {"notes": ["There are imaginary modes at 3 of the 8 wavevectors that were calculated. The lowest calculated mode is 44i cm⁻¹ at Γ. It has 82% of its kinetic energy on K and 11% on Sb. K moves furthest. So the crystal would distort at 0 K, unless zero-point motion prevents it. Heat can make such a structure stable, which harmonic phonons can't show.", "The sums over the modes don't count as values, since they need every mode to be real. With every imaginary mode, which is 1.1% of all, taken as a real one of the same size, the sums over the zone give a mean frequency of 280 cm⁻¹, a zero-point energy of 52.1 meV per atom, and at 298 K an entropy of 26.1 and a heat capacity of 20.8 J/(K·mol of atoms).", "The remaining notes are on the crystal's structure and ground state.", "The crystal lies 37 meV per atom above another structure of this formula, one built by analogy with a form of K₃BiO₄, in space group P-1."]}, "run_times": {"this_property": ["Our DFT code, r²SCAN single point, 29 runs (16 atoms, 64 k-points): 22 to 28 s each on 4 vCPUs (AMD EPYC), summing to 12 min.", "Our DFT code, r²SCAN single point, 86 runs (32 atoms, 32 k-points): 12 to 20 s each on 16 vCPUs (AMD EPYC), summing to 22 min.", "Our DFT code, r²SCAN DFPT permittivity and Born charges with their ground state (16 atoms, 60 k-points, further k-points of its own for the field's response): 22 s on 16 vCPUs (AMD EPYC).", "phonopy, phonon spectrum and thermal properties from given force constants (16 atoms): 4 s on 4 vCPUs (AMD EPYC).", "phonopy, phonon density of states from given force constants (16 atoms): 2 s on 4 vCPUs (AMD EPYC).", "phonopy, phonon dispersion from given force constants (16 atoms): 1 s on 4 vCPUs (AMD EPYC).", "Together these used 6.9 vCPU-hours."]}}